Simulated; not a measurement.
{"formula": "ScCrN2", "space_group": "R-3m", "property": "lattice thermal conductivity", "of": {"temperature_K": 300}, "method": {"name": "the phonons' Boltzmann equation with three-phonon, four-phonon and isotope scattering but none by spins, and wave-like tunnelling between branches, on forces from r²SCAN", "program": "The DFT code, phono3py 4.13 and FourPhonon 1.3, with our own scripts for the force constants", "known_error": "In our test of r²SCAN near 300 K on 44 crystals that are bonded in three dimensions, it lay typically 13% above single crystals' measured values and 50% above polycrystals', and one in ten was off by a factor of 2. None of those was a metal or a magnet, or held hydrogen."}, "notes": ["The conductivity is a mean over directions, for the perfect lattice as it is at 0 K, whether or not that survives to this temperature.", "The force constants were fitted to the forces in 40 randomly displaced supercells, with Born charges found by perturbation theory with PBEsol+U, on the crystal as relaxed in that, with a U of 2.8 eV on Cr.", "The strongest bonds set the cubic forces' share, which says little of a loosely held atom.", "The carriers' medians are weighted by the heat that each mode carries, and that of the free path needn't be the product of the other two. These medians follow whichever modes still carry the heat, so more scattering can raise them.", "Branches are counted from the lowest at each wavevector.", "The phonons' mesh has 3,249 wavevectors, and a listed mode's share of the heat is that of all its equivalent wavevectors together. The modes nearest Γ also stand for the longer waves that the mesh misses, so their shares, and those of the lowest frequencies, depend on the mesh.", "The grains' walls are taken to scatter every phonon. The values by axis within one grain include tunnelling.", "The crystal is taken as perfectly ordered, and any mixing of its elements on one kind of site, as in a solid solution, would usually lower the conductivity, and greatly if their masses differ widely.", "The heat capacity and the diffusivity too are the vibrations' alone.", "Wavevectors q are in the reciprocal axes of the conventional cell.", "The remaining notes are on the crystal's structure and ground state.", "r²SCAN can choose the wrong magnetic order, or give one to a crystal that really has none."], "caution": "The crystal's structure or ground state is in some doubt; see the notes after the results.", "values": {"conductivity_W_per_m_K": 44, "conductivity_by_axis_W_per_m_K": {"a": 46, "b": 46, "c": 39}, "isotopically_pure_conductivity_W_per_m_K": 45, "conductivity_in_100_nm_grains_W_per_m_K": 23, "conductivity_by_axis_within_one_100_nm_grain_W_per_m_K": {"a": 26, "b": 26, "c": 17}, "frequency_below_which_heat_is_carried_in_100_nm_grains_cm-1": {"50%": 194, "90%": 377}, "percent_of_heat_by_the_lowest_three_branches_in_100_nm_grains": 68, "lattice_thermal_diffusivity_mm2_per_s": 15, "isochoric_heat_capacity_MJ_per_m3_K": 3.0, "heat_carriers": {"median_free_path_nm": 95, "median_speed_km_per_s": 5.2, "median_lifetime_ps": 16, "percent_of_heat_capacity_that_carries_half_the_heat": 1.4}, "frequency_below_which_heat_is_carried_cm-1": {"50%": 150, "90%": 319}, "percent_of_heat_by_frequency_cm-1": {"0 to 100": 33, "100 to 150": 17, "150 to 200": 21, "200 to 250": 11, "250 to 300": 6, "300 to 350": 4, "350 to 400": 4, "over 400": 4}, "percent_of_heat_by_branch": {"1": 23, "2": 29, "3": 29, "4": 4, "5": 6, "6": 6, "7 to 12": 3}, "modes_that_carry_the_most_heat": [{"branch": 3, "at": "q = (0, 0, 1/3)", "equivalent_wavevectors": 2, "frequency_cm-1": 73, "speed_km_per_s": 9.5, "lifetime_ps": 180, "percent_of_heat": 5.3}, {"branch": 3, "at": "q = (1/19, 0, 0)", "equivalent_wavevectors": 6, "frequency_cm-1": 65, "speed_km_per_s": 9.8, "lifetime_ps": 67, "percent_of_heat": 4.6}, {"branch": 2, "at": "q = (0, 1/19, 1/3)", "equivalent_wavevectors": 6, "frequency_cm-1": 61, "speed_km_per_s": 5.9, "lifetime_ps": 120, "percent_of_heat": 3.1}, {"branch": 3, "at": "q = (0, 1/19, 1/3)", "equivalent_wavevectors": 6, "frequency_cm-1": 94, "speed_km_per_s": 9.2, "lifetime_ps": 41, "percent_of_heat": 2.5}, {"branch": 1, "at": "q = (1/19, 1/19, 0)", "equivalent_wavevectors": 6, "frequency_cm-1": 67, "speed_km_per_s": 5.7, "lifetime_ps": 100, "percent_of_heat": 1.9}, {"branch": 2, "at": "q = (1/19, 0, 1/3)", "equivalent_wavevectors": 6, "frequency_cm-1": 61, "speed_km_per_s": 5.8, "lifetime_ps": 69, "percent_of_heat": 1.7}, {"branch": 1, "at": "q = (1/19, 0, 1/3)", "equivalent_wavevectors": 6, "frequency_cm-1": 56, "speed_km_per_s": 5.4, "lifetime_ps": 78, "percent_of_heat": 1.7}, {"branch": 1, "at": "q = (2/19, 0, 1/3)", "equivalent_wavevectors": 6, "frequency_cm-1": 86, "speed_km_per_s": 5.3, "lifetime_ps": 110, "percent_of_heat": 1.6}], "heat_capacity_weighted_anharmonic_linewidth_percent_of_frequency": 0.7, "cubic_forces_at_classical_thermal_displacements_percent_of_harmonic": 11, "four_phonon_percent_of_heat_carrying_phonons_scattering": 4, "tunnelling_percent_of_conductivity": 0}, "structure": {"cell": {"a": 3.064, "c": 14.709}, "sites": [["Sc", "3a", 0, 0, 0], ["Cr", "3b", 0, 0, 0.5], ["N", "6c", 0, 0, 0.2449]], "relaxed_in": "r²SCAN", "starting_structure": "a calculated one from the Alexandria database"}, "ground_state": {"method": "r²SCAN", "program": "dft", "energy_above_hull_meV_per_atom": 0, "magnetic_order": "antiferromagnetic"}, "notes_on_the_results": {"notes": ["The forces are those of the antiferromagnetic state that was calculated, at 0 K. Its spins then have less symmetry than the crystal, so the fit averages the force constants over their domains, and misses the harmonic forces by 5.7%. Heat that the spins carry is left out, and so is their scattering of phonons. That scattering would lower the lattice's part, above all where the spins are disordered. In our test at 300 K, MnF₂, MnO and MnTe, and NiO and Fe₂O₃ with a U, came out at 0.7 to 1.4 times their measured conductivities, but Cr₂O₃ at 3.4 times.", "The conductivity would be 4% higher without four-phonon scattering, and 1% lower in the relaxation-time approximation.", "Our own correction for the longest sound waves, which phono3py's mesh samples poorly, gives 10% of the conductivity.", "By the fitted force constants, the lowest optical mode at Γ is 224 cm⁻¹, moving the atoms mostly perpendicular to c, with 56% of its kinetic energy on Sc and 44% on Cr; and the lowest mode of the waves that double the cell, at q = (0, 0, 3/2), is 169 cm⁻¹, moving the atoms mostly perpendicular to c, with 88% of its kinetic energy on Cr and 12% on N. A mode can be low because its atoms are heavy, so these shares needn't show which atom is held most loosely.", "A separate calculation of its harmonic spectrum, by frozen waves, found no imaginary mode at its own wavevectors.", "The remaining notes are on the crystal's structure and ground state.", "A non-collinear magnetic order, of which none was calculated, is likely to be lower.", "In its magnetic order, a distortion shifts atoms by up to 0.04 Å, which is averaged out in the structure that is given.", "Without a U, the gap in r²SCAN of a compound with moments on an open d shell can be several times too narrow."]}, "run_times": {"this_property": ["Drawing of randomly displaced supercells: 1 s on 4 vCPUs (Intel Xeon).", "r²SCAN single point, 44 runs (spin-polarised): from 13 s (48 atoms, 2×2×2 k-mesh) to 90 s (80 atoms, 3×3×3 k-mesh) on 16 vCPUs (AMD EPYC), summing to 21 min.", "PBEsol+U single point (16 atoms, 60 k-points, spin-polarised): 8 s on 4 vCPUs (AMD EPYC).", "PBEsol+U single point (16 atoms, 216 k-points, spin-polarised): 10 s on 16 vCPUs (AMD EPYC).", "PBEsol+U relaxation (16 atoms, 60 k-points, spin-polarised, 6 steps): 12 s on 16 vCPUs (AMD EPYC).", "PBEsol+U single point with band energies, 3 runs (16 atoms, 216 k-points, spin-polarised): from 9 s (bands at 45 k-points) to 18 s (bands at 146 k-points) on 16 vCPUs (AMD EPYC), summing to 36 s.", "PBEsol+U DFPT permittivity and Born charges with their ground state (16 atoms, 120 k-points, 448-point k-mesh for the density and further k-points of its own for the field's response, spin-polarised): 2.1 min on 16 vCPUs (AMD EPYC).", "phono3py and FourPhonon, phonon Boltzmann transport with three-phonon scattering and randomly sampled four-phonon processes, after a fit of force constants to given forces (4 atoms, 3,249 three-phonon q-points): 2.1 min on 16 vCPUs (AMD EPYC).", "Together these used 7.0 vCPU-hours."]}}